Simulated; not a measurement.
{"formula": "MnSbO4", "space_group": "Pnc2", "property": "band gap", "method": {"name": "HSE06, without phonons or spin–orbit coupling, but for the values that name the coupling", "program": "dft", "known_error": "In our tests on 44 magnetic insulators of 3d metals, HSE06 missed the measured gap, mostly an edge of absorption, by 0.7 eV on average, and was usually too wide."}, "notes": ["Whether the gap is direct is judged in the zone of the magnetic cell, which is twice as large as the crystal's primitive cell and folds its bands.", "HSE06 can hold up moments and open a false gap in a compound that is really a metal, as many with one d electron or a mixed valence are.", "That is with the moments along c, and is only an estimate, since a magnet's band edges may be other states in the two methods.", "The remaining notes are on the crystal's structure and ground state.", "r²SCAN+U can choose the wrong magnetic order, or give one to a crystal that really has none."], "caution": "The crystal's structure or ground state is in some doubt; see the notes after the results.", "values": {"band_gap_eV": 1.78, "gap_type": "direct", "least_direct_gap_eV": 1.78, "band_gap_with_spin_orbit_eV": 1.78, "sizes_of_the_largest_moments_within_atomic_spheres_μB": {"Mn": 3.45}}, "structure": {"cell": {"a": 5.209, "b": 4.569, "c": 5.495}, "sites": [["Mn", "2a", 0, 0, 0], ["Sb", "2b", 0.5, 0, 0.3117], ["O", "4c", 0.1703, 0.2219, 0.2654], ["O", "4c", 0.3427, 0.7404, 0.5494]], "relaxed_in": "r²SCAN+U (U = 1.7 eV on Mn)", "starting_structure": "a calculated one from the Alexandria database"}, "ground_state": {"method": "r²SCAN+U", "program": "dft", "energy_above_hull_meV_per_atom": 45, "band_gap_eV": 0.32, "band_gap_with_spin_orbit_eV": 0.31, "magnetic_order": "antiferromagnetic", "kind_of_order_is_decided_in_this_method": false}, "notes_on_the_results": {"notes": ["Spin–orbit coupling doesn't change the gap in r²SCAN+U on this structure, and so is taken not to change HSE06's.", "The coupling changes the ground state's gap by at most a third, and on average narrows its direct gaps by under a third of the least one, so the bands are taken not to be inverted by it.", "The remaining notes are on the crystal's structure and ground state.", "The crystal lies 45 meV per atom above another structure of this formula, one built by analogy with a form of CrSbO₄, in space group Cmmm.", "The magnetic order is undecided, since the lowest states are too close to rank with confidence.", "The gap depends on the order: in r²SCAN+U and on the same k-points, another state, with a net moment of 4.0 μB per formula unit, has no gap."]}, "run_times": {"this_property": ["HSE06 single point with band energies (24 atoms, 24 k-points, bands at 3 k-points, spin-polarised): 42 s on 16 vCPUs (AMD EPYC)."]}}